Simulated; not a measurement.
{"film": "amorphous InGaZnO₄", "defect": "an oxygen vacancy", "method": "Plane-wave PAW DFT in VASP 6.6.1, with the potentials In_d, Ga_d_GW, Zn, O and H, at 450 eV, in a periodic amorphous cell of about 72 metal atoms, made self-consistent at the one k-point (¼, ¼, ¼). Each run begins with a rough one in PBEsol, which in a charged cell gives a BRMIX warning, as it starts from neutral atoms. Every run is a single point at a structure that r²SCAN relaxed in our DFT code, in a cell that a learned potential had quenched. A defect's structure is a minimum from a search about one site. It needn't be the lowest there, nor its charge the stable one. The cell has one defect for about 100 O, and a uniform background cancels any charge. Its O are matched to the perfect film's by the least movement, which also names any vacant site, and a distance from the defect is from the nearest of that site and its H. r²SCAN and LAK are meta-GGAs, and HSE06 is a screened hybrid. A shift is a core electron's binding energy, as XPS sees it, less its element's mean in the perfect cell. An initial-state shift has no hole, and is that of the depth of r²SCAN's 1s level, for the metals too. A shift with the hole comes from the cost in total energy of taking an electron from one atom's O 1s, In 3d, Ga 2p or Zn 2p shell and out of the cell, while the valence electrons relax, without spin, and the atoms and the other core electrons are held. That cost less the 1s level's depth is set against its mean over eight O, or two atoms of that metal, drawn at random from the perfect cell, and the difference is added to the initial-state shift. A defect's cell is aligned with the perfect one on the levels of the half of the atoms that lie furthest from the defect. The atoms described are any hydroxyl's O, the nearest metal to any H on metal and, where electrons are trapped, the nearby metal or pair of metals whose spheres gain most s electrons in r²SCAN. Beside an H, those must also match the metals that hold the electrons in our DFT code. If that leaves no O or no metal, the most changed one is added, which is that within 4 Å whose 1s level the defect moves most, up or down. In, Ga and Zn count as bonded to O within 2.65, 2.35 and 2.5 Å, and to H within 2.45, 2.2 and 2.25, and H to O within 1.3.", "film's_making": "The film is modelled by 8 cubic, periodic and stoichiometric cells of 168 atoms, with no surface and no hydrogen of their own. A learned potential cooled each from a melt, at 10 K/ps from 1,900 to 700 K, at no pressure. r²SCAN relaxed the cells to zero pressure, though a cube keeps a shear stress of about 1 GPa, and aged them: it put a vacancy (neutral, and +2) or a proton at each O, or a hydride beside each metal atom, relaxed, undid that and relaxed again, and kept any form that was over 0.04 eV lower with no O–O or metal–metal bond. A wider search can still find lower ones. A sputtered or ALD film isn't made so, and its structure may differ.", "known_errors": "An initial-state shift can have the wrong sign beside a defect: in our first 450 or so defects, r²SCAN's hole added 0.4 to 1.0 eV at a hydroxyl, and took 0.3 to 1.0 eV from a metal with trapped electrons, 0.2 ± 0.1 from a hydride's metal and 0.1 ± 0.2 from an O beside a vacancy. Beside a charged defect that was alone, with no free carriers, the shifts would be roughly 0.2 eV higher for each positive charge and lower for each negative one, which can be 100% of them, and that isn't added. The few drawn atoms leave the zero of the shifts with a hole unsure by about 0.04 eV, or 8% of a shift of 0.5 eV. In five defects' cells, a cutoff of 600 eV or four k-points moved r²SCAN's shifts by at most 0.01 eV, or 2% of their mean size. Between gases, such shifts were within about 5% of those of PySCF with all electrons, though each metal had only two or three gases. No larger cell was tried, and no second code has repeated a film.", "lab_check": "Against hydroxyls' measured O 1s shifts in eight crystalline hydroxides and oxyhydroxides, r²SCAN's were 14% (0.16 eV) off on average, mostly too small, which passes our bar of 25%. LAK's and HSE06's were 12% off. In amorphous InGaZnO₄, ZnGa₂O₄ and ZnAl₂O₄, seven separations of O 1s from a metal's line, less the same in that metal's own oxide, were 92% (0.23 eV) off in r²SCAN, which misses that bar, though the sources themselves scatter by 0.1 to 0.3 eV. The shifts of metal–metal bonds in GaSe and InSe had the right sign and were 33% too small, but are too few for a test. No shift at a vacancy or a hydride was checked.", "series": "XPS shifts: oxygen vacancies in amorphous InGaZnO₄", "cell": {"name": "cell 4, site 73", "atoms_with_no_defect": "In24 Ga24 Zn24 O96", "side_Å": 12.96, "film's_density_g/cm³": 5.84}, "charge": "+2", "metals_about_the_vacant_site_in_the_perfect_film": "In2Ga", "atoms_within_4_Å_of_the_defect_or_described_below,_by_their_numbers_in_this_cell,_xyz_in_Å": "the vacant site: 0.00 0.00 0.00; O 157: 0.69 0.92 1.73; Ga 39: 1.93 0.83 0.33; In 7: -0.60 -0.60 2.31; O 163: -1.92 -1.26 -0.90; In 5: -0.39 -1.03 -2.26; Ga 42: -2.53 0.35 -0.26; O 111: 0.98 -2.19 -1.28; O 122: -2.32 0.23 1.55; O 137: 1.33 2.43 -0.52; O 76: -1.89 1.71 -1.29; O 113: 2.56 0.10 -1.30; O 158: 2.53 -1.05 0.95; Ga 27: 2.71 -1.68 -0.84; In 17: -0.54 3.20 -0.90; O 125: 0.49 0.48 -3.35; O 156: -0.05 -2.56 2.32; In 8: 0.20 2.76 2.73; O 135: -0.89 3.65 1.11", "atoms": [{"line": "O 1s of atom 163", "is": "the most changed O within 4 Å", "neighbours_(and_how_many_O_each_metal_has)": "Ga at 1.84 Å (4 O), In at 2.06 Å (4 O), In at 2.22 Å (6 O)", "from_the_defect_Å": 2.46, "in_the_perfect_film": "Ga at 1.85 Å (4 O), In at 2.10 Å (5 O), In at 2.14 Å (5 O)", "moved_from_there_Å": 0.34, "initial-state_shift_in_r²SCAN_eV": 0.33, "of_which_the_change_from_the_perfect_film_eV": 0.6, "shift_with_the_hole_eV": {"r²SCAN": 0.32, "LAK": 0.36, "HSE06": 0.35}}, {"line": "In 3d of atom 5", "is": "the most changed metal within 4 Å", "neighbours": "O at 2.04, 2.06, 2.06 and 2.09 Å; nearest metal In at 2.97 Å", "from_the_defect_Å": 2.52, "in_the_perfect_film": "O at 2.06, 2.10, 2.11, 2.19 and 2.21 Å; nearest metal Ga at 3.01 Å", "moved_from_there_Å": 0.34, "initial-state_shift_in_r²SCAN_eV": 0.31, "of_which_the_change_from_the_perfect_film_eV": 0.54, "shift_with_the_hole_eV": {"r²SCAN": 0.32, "LAK": 0.33, "HSE06": 0.36}}], "other_atoms_within_4_Å": {"columns": "the atom (and its neighbours), its distance from the defect in Å, its initial-state shift in r²SCAN, and the change in that from the perfect film, in eV", "rows": ["O 157 (In2Ga, was In2Ga2) 2.08 0.35 0.16", "Ga 39 (5 O, was 6 O) 2.13 0.03 0.47", "In 7 (4 O, was 5 O) 2.46 0.56 0.36", "Ga 42 (4 O) 2.57 0.05 0.22", "O 111 (InGa2) 2.72 0.07 0.27", "O 122 (InGa2) 2.80 0.62 0.38", "O 137 (In2Ga) 2.81 -0.40 0.16", "O 76 (In2Ga) 2.86 0.05 0.20", "O 113 (InGa2) 2.88 0.01 0.12", "O 158 (InGa2Zn) 2.90 0.20 0.24", "Ga 27 (4 O) 3.30 0.16 0.08", "In 17 (4 O) 3.37 -0.05 0.07", "O 125 (In3) 3.42 -0.23 0.19", "O 156 (In2Ga) 3.46 0.27 0.33", "In 8 (5 O) 3.89 0.12 0.02", "O 135 (In3Ga) 3.91 -0.07 -0.04"]}, "initial-state_shifts_in_r²SCAN_of_the_cell's_95_O": {"mean_change_from_the_perfect_film_of_the_11_within_4_Å_eV": 0.24, "greatest_eV": {"here": 1.16, "at_the_same_sites_in_the_perfect_film": 1.13}, "number_over_+0.8_eV": {"here": 2, "at_the_same_sites_in_the_perfect_film": 1}}, "rough_addition_to_the_shifts_beside_the_defect_if_it_were_alone,_with_no_background_or_free_carriers,_as_a_point_charge_in_the_film's_calculated_static_permittivity_eV": 0.4, "mean_seconds_for_one_hole_on_16_vCPUs,_with_the_last_two_starting_from_r²SCAN's_orbitals": {"the start in PBEsol": 280, "r²SCAN": 481, "LAK": 560, "HSE06": 3092}, "run_times": ["r²SCAN ground state, with core levels and field gradients, in VASP, 2 runs (167 to 168 atoms): 574 to 1,881 s each on 16 vCPUs (AMD EPYC, Intel Xeon).", "single points with a core hole in r²SCAN, then LAK, then HSE06, in VASP, 2 runs (167 atoms): 4,084 to 4,746 s each on 16 vCPUs (AMD EPYC).", "LAK ground state, with core levels and field gradients, in VASP (167 atoms): 814 s on 16 vCPUs (AMD EPYC).", "HSE06 ground state, with core levels and field gradients, in VASP (167 atoms): 3,455 s on 16 vCPUs (Intel Xeon)."]}